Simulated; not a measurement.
{"formula": "HfFeCoSi2", "space_group": "I-4m2", "property": "magnetic ground state among collinear orders", "method": {"name": "r²SCAN", "program": "dft", "known_error": "On metals of V to Ni other than oxides and halides in our tests, it told rightly whether a magnet has a net moment or is an antiferromagnet in 82 of 96, made strong magnets' net moments 14% too large on average, and gave moments to 13 of 22 that have no magnetic order. Its competing phases and elements may have used any of our builds. Put on one zero, their energies agreed within 0.13 meV per atom in nine of ten, but about one magnetic run in fifty ended in another state."}, "notes": ["The values leave out spin–orbit coupling.", "r²SCAN puts the magnetic metals Cr, Fe and Co too low in energy beside many of their compounds, so one that has been made can seem unstable, most of all where that element is among its competing phases."], "structure": {"cell": {"a": 3.766, "c": 9.316}, "sites": [["Hf", "2a", 0, 0, 0], ["Fe", "2c", 0, 0.5, 0.25], ["Co", "2d", 0, 0.5, 0.75], ["Si", "4e", 0, 0, 0.374]], "relaxed_in": "r²SCAN", "starting_structure": "a calculated one from the Alexandria database"}, "values": {"magnetic_order": "none", "kind_of_order_is_decided_in_this_method": true, "net_moment_μB_per_formula_unit": 0.0}, "ground_state": {"method": "r²SCAN", "program": "dft", "energy_above_hull_meV_per_atom": 35}, "notes_on_the_results": {"notes": ["No lower state came from starting with parallel or opposed spins."]}}